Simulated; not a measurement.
{"formula": "SiP2O7", "space_group": "P6_3/m", "property": "surface energy and band edges", "of": {"face": "(1 0 -1 0)", "termination": "2 O (out of P2O3), with P2O (out of P2O3) at 1.38 Å and 2 O at 1.65 Å beneath it as cut"}, "method": {"name": "r²SCAN on a slab, with HSE06 for the band edges that are marked so", "program": "dft", "known_error": "In our tests on ten faces, ionisation energies were on average 0.4 eV off in HSE06 and 0.8 in r²SCAN, and up to 1.1 and 1.7 too low (MgO), and seven faces' affinities 0.3 and 0.4 eV off on average, and up to 0.9 and 1.2; the surface energy is untested."}, "notes": ["The band edges are the crystal's own, and leave out the face's states in the gap.", "The cut isn't flat, but goes round some atoms.", "The cut breaks 7.0 Si–O (1.77 Å) bonds per nm², for the two new faces together.", "The slab is bare and stoichiometric. A learned potential (PET-OMat) chose its cut and starting positions, from which r²SCAN relaxed it, with its middle held. A reconstruction may have been missed.", "The remaining notes are on the crystal's structure and ground state.", "A real form can lie above another if it is made at high pressure or temperature. DFT can also misrank two forms, as r²SCAN puts rutile above anatase, and hcp Co above bcc.", "The gap in r²SCAN is typically 20 to 30% too narrow, by our tests."], "caution": "Some of these results are doubtful; see the notes after them.", "structure": {"cell": {"a": 4.718, "c": 12.032}, "sites": [["Si", "2b", 0, 0, 0], ["P", "4f", "1/3", "2/3", 0.12], ["O", "2c", "1/3", "2/3", 0.25], ["O", "12i", 0.0637, 0.3298, 0.086]], "relaxed_in": "r²SCAN", "starting_structure": "a measured one from the Crystallography Open Database", "slab": {"atoms": 100, "thickness_A": 20.4, "surface_cell": {"a": 4.72, "b": 12.03, "gamma": 90.0}}}, "values": {"surface_energy_J_per_m2": 0.99, "ionisation_energy_eV": 11.86, "electron_affinity_eV": 4.87, "ionisation_energy_hse06_eV": 12.79, "electron_affinity_hse06_eV": 4.59, "gap_at_face_eV": 4.62, "filled_surface_states_above_valence_top_eV": 2.37, "tensile_surface_stress_averaged_over_directions_N_per_m": 1.0, "outer_atoms_move_out_from_slab_middle_A": {"O": 0.11}}, "ground_state": {"method": "r²SCAN", "program": "dft", "energy_above_hull_meV_per_atom": 6, "magnetic_order": "none"}, "notes_on_the_results": {"notes": ["The face's states suggest that broken Si–O bonds are left dangling, and a face that rebonds can have a far lower energy and other band edges.", "The gap is wider than any in our tests, so the band edges may be off by more than in those.", "The remaining notes are on the crystal's structure and ground state.", "The crystal's relaxation began in space group P6_3 with 20 atoms in the primitive cell, and ended within 0.03 Å of the higher symmetry of space group P6_3/m.", "The crystal lies 6 meV per atom above another structure of this formula, a measured one (COD 8103663) in space group P2_1/c."]}, "run_times": {"this_property": ["The learned potential PET-OMat, first guess at the structure, which DFT may not use (20 atoms): 9 s on 4 vCPUs (AMD EPYC).", "The learned potential PET-OMat, screening and relaxations of candidate slabs, 4 runs: from 2.6 min (at most 128 atoms, 1 face) to 13 min (at most 128 atoms, 12 faces) on 16 vCPUs (AMD EPYC), summing to 25 min.", "r²SCAN relaxation in a fixed cell, 6 runs (cell with vacuum): from 22 s (60 atoms, 8 k-points, 6 steps) to 1.9 min (160 atoms, 4 k-points, 8 steps) on 16 vCPUs (AMD EPYC), summing to 5.5 min.", "r²SCAN single point, 8 runs: from 10 s (40 atoms, 30 k-points) to 53 s (160 atoms, 6 k-points, cell with vacuum) on 16 vCPUs (AMD EPYC), summing to 3.4 min.", "r²SCAN single point, 4 runs: from 12 s (20 atoms, 60 k-points) to 18 s (60 atoms, 3 k-points, cell with vacuum) on 4 vCPUs (AMD EPYC), summing to 59 s.", "r²SCAN single point with band energies, 3 runs (cell with vacuum): from 59 s (80 atoms, 15 k-points, bands at 29 k-points) to 6.2 min (160 atoms, 6 k-points, bands at 14 k-points) on 16 vCPUs, summing to 8.4 min.", "r²SCAN single point with band energies, 2 runs (20 atoms, bands at 1 k-point): 7 s (32 k-points) and 9 s (50 k-points) on 4 vCPUs (AMD EPYC).", "HSE06 single point with band energies (20 atoms, 32 k-points, bands at 1 k-point): 17 s on 16 vCPUs (AMD EPYC).", "HSE06 single point, 2 runs (cell with vacuum): 3.6 min (40 atoms, 6 k-points) and 4.8 min (60 atoms, 3 k-points) on 16 vCPUs (AMD EPYC).", "HSE06 single point (100 atoms, 2 k-points, cell with vacuum): 9.6 min on 32 vCPUs (AMD EPYC).", "Together these used 19 vCPU-hours.", "These runs were for 3 cuts of its faces together."]}}